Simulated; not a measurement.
{"formula": "Ti3WC4", "space_group": "I4/mmm", "property": "optical response and colour of a metal", "method": {"name": "r²SCAN", "program": "dft", "known_error": "In our tests on 21 metals, its reflectance near 633 nm missed the measured one by 4 percentage points in the median, but by 19 to 28 in copper, TiN and AuAl₂, and in an earlier test by 38 in VN."}, "notes": ["The spectrum is that of independent particles, without local fields or spin–orbit coupling. The free electrons' damping isn't calculated, but taken as 0.1 eV. The transitions between bands are smeared by 0.1 eV, and their lifetimes, which would smooth peaks and dips, are left out.", "A reflectance is a flat surface's at normal incidence, and the colour is that of its mirror reflection in daylight. They and ε are means over polarisations. The film is free-standing and has that mean ε, and the sunlight is AM1.5G. The sphere is far smaller than the wavelength, and a value for a range is a mean over photon energy. The dip is the lowest clear local minimum from 390 to 750 nm, and its place is only rough.", "The lowest plasmon is taken as the first energy at which ε₁ rises through zero with an ε₂ under 2, or under 5 if that zero is sharp. The strongest peak of energy loss can lie far higher. Over 8 eV ε₁ often grazes zero, so the plasmon can be many eV wide, and another zero could have counted. Its energy hasn't been tested against measurement."], "values": {"unscreened_plasma_energy_of_free_electrons_eV": 5.27, "least_unscreened_plasma_energy_over_polarisations_eV": 4.16, "polarisation_of_plasmon_and_onset": "across c", "lowest_plasmon_eV": 23.59, "interband_onset_eV": null, "reflectance_percent": {"450 nm": 43, "550 nm": 38, "633 nm": 36, "650 nm": 36}, "permittivity_at_633_nm": {"ε1": 6.4, "ε2": 9.8}, "dip_in_reflectance": {"wavelength_nm": 630, "reflectance_percent": 36}, "interband_ε2": {"0.5 eV": 50, "0.75 eV": 35, "1 eV": 13, "1.25 eV": 9.5, "1.5 eV": 8.7, "2 eV": 9.5, "3 eV": 17, "5 eV": 12}, "colour_CIELAB": {"L*": 68, "a*": -1, "b*": -6, "C*": 6}, "sunlight_absorbed_by_an_opaque_piece_percent": 48, "daylight_through_a_10_nm_film_percent": 36, "width_of_hyperbolic_range_eV": 0.0, "absorption_of_a_small_sphere_in_water_um2_per_um3": {"400 to 700 nm": 10, "700 to 1350 nm": 10}, "mean_interband_ε2_from_800_to_2500_nm": 22}, "structure": {"cell": {"a": 4.32, "c": 8.66}, "sites": [["Ti", "2a", 0, 0, 0], ["Ti", "4d", 0, 0.5, 0.25], ["W", "2b", 0, 0, 0.5], ["C", "4c", 0, 0.5, 0], ["C", "4e", 0, 0, 0.2488]], "relaxed_in": "r²SCAN", "starting_structure": "a calculated one from the Alexandria database"}, "ground_state": {"method": "r²SCAN", "program": "dft", "energy_above_hull_meV_per_atom": 15, "magnetic_order": "none"}, "notes_on_the_results": {"notes": ["The free electrons' plasma energy is 5.27 eV (5.7 across c and 4.2 along c). The plasmon is given for light polarised across c, where the crystal conducts best. That polarisation's ε₁ first rises through zero at 1.50 eV, but with an ε₂ of 8.7 that is too damped to count as a plasmon. The lowest zero that is sharp, or has little loss, is the plasmon at 23.59 eV.", "Up to 8 eV, the mean ε₂ of the transitions between bands has local peaks of 23 at 3.2 eV and 9.3 at 7.6 eV. For light polarised across c, the ε₂ of the transitions between bands is already over 1 at 0.3 eV, the lowest energy that is looked at, so no onset is given. A clear window, in which it stays under 1 just above the plasmon, is looked for only where the plasmon lies under 5 eV.", "Between 0.5 and 5 eV, a small sphere of it in water absorbs with its most prominent peak at 1.44 eV, where its cross-section for each volume is 16 μm² per μm³ and ε is −1.7 + 8.7i for the polarisation that absorbs most. By 5 eV that cross-section has risen further, to 41. The sphere's plasmon needs ε₁ near −3.5 and a small ε₂.", "From 5.17 eV to 5.68 eV, ε₁ is negative for one polarisation and positive for another, and that is the widest of several such stretches. But to count as hyperbolic it has to be larger in size than ε₂ in both, and no such range is 0.05 eV wide. Within that stretch it comes nearest at 5.55 eV, where ε is −0.40 + 11i across c and 0.38 + 11i along c."]}, "run_times": {"this_property": ["r²SCAN single point with independent-particle optics (8 atoms, 800 k-points, 400-point k-mesh for the optics, 84 bands, k·p interpolation between the k-points): 56 s on 4 vCPUs (AMD EPYC)."]}}